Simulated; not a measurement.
{"series": "cyclo[CH(CH2CH3)CH2CH2CH2CH2CH2]*, on the clean faces of conductors", "what_changes": "the face", "about": "These values are gathered from the members' own records, and the series may have further members that aren't given here. A pair of members is compared in the methods that have both. The methods disagree on it if two put it in opposite orders, each by more than any stated margin, and it's otherwise too close to tell if one is within that margin. Signs are counted likewise. A percentage is null where the mean size is within the margin. Agreement between methods doesn't show that they're right.", "quantities": [{"quantity": "the energy of cyclo[CH(CH2CH3)CH2CH2CH2CH2CH2](g) → cyclo[CH(CH2CH3)CH2CH2CH2CH2CH2]*, in eV", "methods_and_checks": ["Plane-wave PAW DFT. rev-vdW-DF2 made the structures and vibrations, from starts that learned potentials proposed, and r²SCAN+rVV10, optB88-vdW and RPBE are single points on those structures. optB88-vdW is close kin to rev-vdW-DF2, so their agreement shows little, and RPBE has no dispersion, so it binds large fragments too weakly. A star marks what is adsorbed. Each fragment is alone in its cell on a clean face, where a film that grows is crowded and rough. Energies are electronic, with no zero-point energy unless they say so. Against 9 binding energies of H, O and small molecules on Ru, Rh and Ir, derived from measurements, the mean absolute error was 0.33 eV (29% of the mean size) in rev-vdW-DF2, 0.49 (43%) in r²SCAN+rVV10, 0.33 (29%) in optB88-vdW and 0.29 (25%) in RPBE. In rev-vdW-DF2, all of them were too strong. RPBE's error is mostly that of NH₃ and two alkanes, which it binds too weakly or not at all. In rev-vdW-DF2, 7 differences between them of over 0.2 eV (0.61 on average) were 25% off, and 100% had the right sign. So rev-vdW-DF2 missed our pass mark (0.2 eV and 25%, with differences under 50% off and 85% right in sign). Trends between faces are barely tested. No measured case had a halogen, a precursor or a large ligand, or was on Mo or a compound."], "members": [{"member": "Mo(110)", "rev-vdW-DF2": -0.82, "r²SCAN+rVV10": -0.96, "optB88-vdW": -0.94, "RPBE": 0.47}, {"member": "Mo(111)", "rev-vdW-DF2": -0.75, "r²SCAN+rVV10": -0.94, "optB88-vdW": -0.87, "RPBE": 0.35}, {"member": "Mo(321)", "rev-vdW-DF2": -0.95, "r²SCAN+rVV10": -1.19, "optB88-vdW": -1.02, "RPBE": 0.33}, {"member": "Ru(0001)", "rev-vdW-DF2": -0.92, "r²SCAN+rVV10": -1.17, "optB88-vdW": -1.04, "RPBE": 0.57}, {"member": "Ru(10-11)", "rev-vdW-DF2": -0.98, "r²SCAN+rVV10": -1.2, "optB88-vdW": -1.11, "RPBE": 0.37}, {"member": "Ru(10-15)", "rev-vdW-DF2": -1.14, "r²SCAN+rVV10": -1.48, "optB88-vdW": -1.21, "RPBE": 0.34}], "agreement": {"margin": 0.05, "all methods but RPBE": {"on_each_member's_sign": {"agree": 6, "disagree": 0}, "on_each_pair's_order": {"agree": 11, "disagree": 0, "too_close_to_tell": 4}}, "all methods": {"on_each_member's_sign": {"agree": 0, "disagree": 6}, "on_each_pair's_order": {"agree": 4, "disagree": 3, "too_close_to_tell": 8}}, "r²SCAN+rVV10 against rev-vdW-DF2": {"on_each_member's_sign": {"agree": 6, "disagree": 0}, "on_each_pair's_order": {"agree": 11, "disagree": 0, "too_close_to_tell": 4}, "mean_difference": -0.23, "mean_absolute_difference_as_percent_of_the_mean_size": 24.8, "mean_absolute_difference_in_changes_between_members_as_percent_of_their_mean_size": 48.8}, "optB88-vdW against rev-vdW-DF2": {"on_each_member's_sign": {"agree": 6, "disagree": 0}, "on_each_pair's_order": {"agree": 13, "disagree": 0, "too_close_to_tell": 2}, "mean_difference": -0.105, "mean_absolute_difference_as_percent_of_the_mean_size": 11.3, "mean_absolute_difference_in_changes_between_members_as_percent_of_their_mean_size": 18.3}, "RPBE against rev-vdW-DF2": {"on_each_member's_sign": {"agree": 0, "disagree": 6}, "on_each_pair's_order": {"agree": 5, "disagree": 3, "too_close_to_tell": 7}, "mean_difference": 1.33, "mean_absolute_difference_as_percent_of_the_mean_size": 143.7, "mean_absolute_difference_in_changes_between_members_as_percent_of_their_mean_size": 106.1}}}]}